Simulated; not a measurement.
{"formula": "Zr3V3C", "space_group": "Fd-3m", "property": "a calculation that gave no result", "of": {"calculation": "small strains"}, "method": {"name": "small strains, for the crystal as relaxed in r²SCAN", "program": "The DFT code for the ground state"}, "notes": ["The remaining notes are on the crystal's structure and ground state.", "r²SCAN can give a metal moments that are too large, or that the real one lacks, and can choose the wrong order.", "r²SCAN's large moments on V made several metals' volumes over 5% too large in our tests."], "caution": "The crystal's structure or ground state is in some doubt; see the notes after the results.", "structure": {"origin_choice": 2, "cell": {"a": 12.298}, "sites": [["Zr", "48f", 0.4362, 0.125, 0.125], ["V", "16c", 0, 0, 0], ["V", "32e", 0.2006, 0.2006, 0.2006], ["C", "16d", 0.5, 0.5, 0.5]], "relaxed_in": "r²SCAN", "starting_structure": "a calculated one from the Materials Project"}, "ground_state": {"method": "r²SCAN", "program": "dft", "energy_above_hull_meV_per_atom": 88, "magnetic_order": "antiferromagnetic", "kind_of_order_is_decided_in_this_method": false}, "notes_on_the_results": {"notes": ["A strained cell's electrons did not reach self-consistency.", "The remaining notes are on the crystal's structure and ground state.", "The magnetic order is undecided, since a last start reached a state below the one that is given, and no other orders were tried there.", "Relaxed from the opposed order's structure and larger moments, the crystal reaches a state with opposed spins that lies 4.6 meV per magnetic atom below the state that is given. So it would distort, and the values are the undistorted crystal's.", "In its magnetic order, a distortion strains the crystal by up to 0.4% and shifts atoms by up to 0.03 Å, which is averaged out in the structure that is given."]}, "run_times": {"this_calculation": ["r²SCAN relaxation in a fixed cell for the elastic constants, with its SCF unconverged, 7 runs (56 atoms, 6×6×6 k-mesh, spin-polarised): from 26 min to 1.8 h (1 step) on 32 vCPUs, summing to 7.9 h.", "r²SCAN relaxation in a fixed cell for the elastic constants, 2 runs (56 atoms, 6×6×6 k-mesh, spin-polarised): 85 min (11 steps) and 2.0 h (10 steps) on 32 vCPUs (AMD EPYC).", "Together these used 360 vCPU-hours."]}}